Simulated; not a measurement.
{"formula": "NaCeSn2Cl8", "space_group": "P-1", "property": "Bader charges", "method": {"name": "r²SCAN+U (U = 1 eV on Ce), with Bader's analysis of the density", "program": "our DFT code", "known_error": "In our tests on over 100 crystals, our DFT code's and VASP's mean charges of an element differed by 0.01 e in the median, and by about 0.3 e at most, in perchlorates, where our DFT code's match a calculation with all the electrons."}, "notes": ["A Bader charge is not an oxidation state: in a salt it's usually smaller, and in an alloy it also counts how the atoms share the space.", "Our own script averages the atoms' charges, and gives any maximum of the density on a bond between two like atoms of a non-metal or metalloid to those atoms.", "The values leave out spin–orbit coupling.", "The remaining notes are on the crystal's structure and ground state.", "In our tests on UO₂, CeO₂ and CeF₃, the gap in r²SCAN+U was about 1 to 3 eV too narrow (against the measured gaps in Chen and Kaltsoyannis, J. Phys. Chem. C 126, 11426, 2022; Lukens et al., Chemical Science, 2023; and Itoh et al., Journal of Luminescence, 2009).", "r²SCAN+U can choose the wrong magnetic order, or give one to a crystal that really has none."], "caution": "The crystal's structure or ground state is in some doubt; see the notes after the results.", "structure": {"cell": {"a": 6.248, "b": 6.667, "c": 8.771, "alpha": 90.06, "beta": 88.71, "gamma": 89.62}, "sites": [["Na", "1a", 0, 0, 0], ["Ce", "1b", 0, 0, 0.5], ["Sn", "2i", 0.4875, 0.5026, 0.7619], ["Cl", "2i", 0.2071, 0.8132, 0.253], ["Cl", "2i", 0.2575, 0.8771, 0.738], ["Cl", "2i", 0.2517, 0.338, 0.4597], ["Cl", "2i", 0.2757, 0.333, 0.04]], "relaxed_in": "r²SCAN+U (U = 1 eV on Ce)", "starting_structure": "a calculated one from the Alexandria database"}, "values": {"mean_charges_e": {"Na": 0.9, "Ce": 2.11, "Sn": 1.36, "Cl": -0.72}, "mean_basin_volumes_Å3": {"Na": 10.1, "Ce": 20.6, "Sn": 24.2, "Cl": 35.0}}, "ground_state": {"method": "r²SCAN+U", "program": "our DFT code", "energy_above_hull_meV_per_atom": 51, "magnetic_order": "ferromagnetic", "kind_of_order_is_decided_in_this_method": false}, "notes_on_the_results": {"notes": ["The remaining notes are on the crystal's structure and ground state.", "The magnetic order is undecided, since the lowest states are too close to rank with confidence."]}, "run_times": {"this_property": ["Our DFT code, r²SCAN+U single point with Bader charges (12 atoms, 120 k-points, spin-polarised): 54 s on 16 vCPUs (Intel Xeon)."]}}